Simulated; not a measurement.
{"film": "amorphous Ga–Zn oxide (Ga:Zn = 1:1)", "defect": "one H in an oxygen vacancy", "method": "Plane-wave PAW DFT in VASP 6.6.1, with the potentials In_d, Ga_d_GW, Zn, O and H, at 450 eV, in a periodic amorphous cell of about 72 metal atoms, made self-consistent at the one k-point (¼, ¼, ¼). Each run begins with a rough one in PBEsol, which in a charged cell gives a BRMIX warning, as it starts from neutral atoms. Every run is a single point at a structure that r²SCAN relaxed in our DFT code, in a cell that a learned potential had quenched. A defect's structure is a minimum from a search about one site. It needn't be the lowest there, nor its charge the stable one. The cell has one defect for about 100 O, and a uniform background cancels any charge. Its O are matched to the perfect film's by the least movement, which also names any vacant site, and a distance from the defect is from the nearest of that site and its H. r²SCAN and LAK are meta-GGAs, and HSE06 is a screened hybrid. A shift is a core electron's binding energy, as XPS sees it, less its element's mean in the perfect cell. An initial-state shift has no hole, and is that of the depth of r²SCAN's 1s level, for the metals too. A shift with the hole comes from the cost in total energy of taking an electron from one atom's O 1s, In 3d, Ga 2p or Zn 2p shell and out of the cell, while the valence electrons relax, without spin, and the atoms and the other core electrons are held. That cost less the 1s level's depth is set against its mean over eight O, or two atoms of that metal, drawn at random from the perfect cell, and the difference is added to the initial-state shift. A defect's cell is aligned with the perfect one on the levels of the half of the atoms that lie furthest from the defect. The atoms described are any hydroxyl's O, the nearest metal to any H on metal and, where electrons are trapped, the nearby metal or pair of metals whose spheres gain most s electrons in r²SCAN. Beside an H, those must also match the metals that hold the electrons in our DFT code. If that leaves no O or no metal, the most changed one is added, which is that within 4 Å whose 1s level the defect moves most, up or down. In, Ga and Zn count as bonded to O within 2.65, 2.35 and 2.5 Å, and to H within 2.45, 2.2 and 2.25, and H to O within 1.3.", "film's_making": "The film is modelled by 8 cubic, periodic and stoichiometric cells of 162 atoms, with no surface and no hydrogen of their own. A learned potential cooled each from a melt, at 10 K/ps from 1,900 to 700 K, at no pressure. r²SCAN relaxed the cells to zero pressure, though a cube keeps a shear stress of about 1 GPa, and aged them: it put a vacancy (neutral, and +2) or a proton at each O, or a hydride beside each metal atom, relaxed, undid that and relaxed again, and kept any form that was over 0.04 eV lower with no O–O or metal–metal bond. A wider search can still find lower ones. A sputtered or ALD film isn't made so, and its structure may differ.", "known_errors": "An initial-state shift can have the wrong sign beside a defect: in our first 450 or so defects, r²SCAN's hole added 0.4 to 1.0 eV at a hydroxyl, and took 0.3 to 1.0 eV from a metal with trapped electrons, 0.2 ± 0.1 from a hydride's metal and 0.1 ± 0.2 from an O beside a vacancy. Beside a charged defect that was alone, with no free carriers, the shifts would be roughly 0.2 eV higher for each positive charge and lower for each negative one, which can be 100% of them, and that isn't added. The few drawn atoms leave the zero of the shifts with a hole unsure by about 0.04 eV, or 8% of a shift of 0.5 eV. In five defects' cells, a cutoff of 600 eV or four k-points moved r²SCAN's shifts by at most 0.01 eV, or 2% of their mean size. Between gases, such shifts were within about 5% of those of PySCF with all electrons, though each metal had only two or three gases. No larger cell was tried, and no second code has repeated a film.", "lab_check": "Against hydroxyls' measured O 1s shifts in eight crystalline hydroxides and oxyhydroxides, r²SCAN's were 14% (0.16 eV) off on average, mostly too small, which passes our bar of 25%. LAK's and HSE06's were 12% off. In amorphous InGaZnO₄, ZnGa₂O₄ and ZnAl₂O₄, seven separations of O 1s from a metal's line, less the same in that metal's own oxide, were 92% (0.23 eV) off in r²SCAN, which misses that bar, though the sources themselves scatter by 0.1 to 0.3 eV. The shifts of metal–metal bonds in GaSe and InSe had the right sign and were 33% too small, but are too few for a test. No shift at a vacancy or a hydride was checked.", "series": "XPS shifts: single H atoms in oxygen vacancies in amorphous Ga–Zn oxide (Ga:Zn = 1:1)", "cell": {"name": "cell 3, site 78", "atoms_with_no_defect": "Ga36 Zn36 O90", "side_Å": 12.71, "film's_density_g/cm³": 5.17}, "charge": "−1", "hydrogen_is": "H on metal", "metals_about_the_vacant_site_in_the_perfect_film": "GaZn2", "atoms_within_4_Å_of_the_defect_or_described_below,_by_their_numbers_in_this_cell,_xyz_in_Å": "the vacant site: -0.01 -0.06 0.30; H 161: 0.00 0.00 0.00; Ga 19: -0.68 1.49 0.04; Zn 46: 1.38 -0.74 -1.03; Zn 56: -1.71 -1.29 1.31; O 98: -0.97 2.08 1.80; O 104: -2.27 1.43 -0.87; Zn 69: 0.98 0.37 2.93; O 114: -1.16 -0.30 2.94; O 105: 2.01 1.56 1.69; O 121: 0.31 2.88 -0.59; O 90: 0.62 -1.02 -2.83; O 128: 2.27 0.77 -1.93; O 94: 2.33 -2.15 -0.22; O 155: -1.57 -2.91 0.48; O 86: -3.16 0.00 1.30; Ga 2: -2.51 1.33 2.46; Zn 47: 1.91 3.12 0.56; Zn 57: 2.50 -1.45 3.39", "about_this_form": ["In r²SCAN this form's highest filled level lies over the conduction edge or within 0.3 eV of it, so in a larger cell the band may take its electrons.", "Its H is bonded as at charge +1, and metals nearby trap the two further electrons. Except in Ga-rich films with no In, such forms nearly always lie over their site's form at +1 in HSE06, even with the Fermi level at the conduction edge."], "atoms": [{"line": "O 1s of atom 114", "is": "the most changed O within 4 Å", "neighbours_(and_how_many_O_each_metal_has)": "Ga at 1.84 Å (4 O), Zn at 1.99 Å (3 O), Ga at 2.17 Å (5 O), Zn at 2.24 Å (3 O)", "from_the_defect_Å": 2.89, "in_the_perfect_film": "Ga at 1.81 Å (4 O), Zn at 1.94 Å (4 O), Zn at 2.03 Å (4 O)", "moved_from_there_Å": 0.5, "initial-state_shift_in_r²SCAN_eV": 0.2, "of_which_the_change_from_the_perfect_film_eV": 0.61, "shift_with_the_hole_eV": {"r²SCAN": -0.18, "LAK": -0.22, "HSE06": -0.2}}, {"line": "Ga 2p of atom 19", "is": "the nearest metal to an H on metal", "neighbours": "O at 1.82, 1.83 and 1.88 Å; H at 1.63 Å; nearest metal Ga at 3.03 Å", "from_the_defect_Å": 1.63, "in_the_perfect_film": "O at 1.79, 1.82, 1.83 and 1.96 Å; nearest metal Zn at 2.99 Å", "moved_from_there_Å": 0.07, "initial-state_shift_in_r²SCAN_eV": 0.38, "of_which_the_change_from_the_perfect_film_eV": 0.63, "shift_with_the_hole_eV": {"r²SCAN": 0.24, "LAK": 0.19, "HSE06": 0.25}}, {"line": "Zn 2p of atom 57", "is": "a metal with a share of the trapped electrons", "neighbours": "O at 2.05, 2.14 and 2.26 Å; nearest metal Zn at 2.42 Å", "from_the_defect_Å": 4.21, "in_the_perfect_film": "O at 1.90, 2.03, 2.05 and 2.06 Å; nearest metal Ga at 2.78 Å", "moved_from_there_Å": 0.67, "s_electrons_gained_in_r²SCAN": 0.14, "initial-state_shift_in_r²SCAN_eV": 0.44, "of_which_the_change_from_the_perfect_film_eV": -0.17, "shift_with_the_hole_eV": {"r²SCAN": -0.2, "LAK": -0.2, "HSE06": -0.34}}, {"line": "Zn 2p of atom 69", "is": "a metal with a share of the trapped electrons", "neighbours": "O at 2.00, 2.08 and 2.24 Å; nearest metal Zn at 2.42 Å", "from_the_defect_Å": 2.84, "in_the_perfect_film": "O at 1.94, 1.94, 2.04 and 2.11 Å; nearest metal Ga at 3.05 Å", "moved_from_there_Å": 0.78, "s_electrons_gained_in_r²SCAN": 0.1, "initial-state_shift_in_r²SCAN_eV": 0.36, "of_which_the_change_from_the_perfect_film_eV": 0.25, "shift_with_the_hole_eV": {"r²SCAN": -0.21, "LAK": -0.21, "HSE06": -0.33}}], "other_atoms_within_4_Å": {"columns": "the atom (and its neighbours), its distance from the defect in Å, its initial-state shift in r²SCAN, and the change in that from the perfect film, in eV", "rows": ["Zn 46 (3 O and 1 H, was 4 O) 1.88 0.34 1.15", "Zn 56 (3 O, was 4 O) 2.33 0.94 1.50", "O 98 (Ga2Zn, was Ga2Zn2) 2.79 0.17 -0.35", "O 104 (Ga2Zn) 2.82 -0.13 0.00", "O 105 (GaZn2) 2.94 -0.38 -0.05", "O 121 (Ga2Zn) 2.96 0.03 0.08", "O 90 (GaZn2) 3.07 -0.63 0.12", "O 128 (Ga2Zn) 3.08 -0.59 -0.02", "O 94 (GaZn2) 3.18 -0.47 0.48", "O 155 (Zn3) 3.25 -0.30 0.50", "O 86 (Ga2Zn2) 3.30 0.17 0.30", "Ga 2 (5 O, was 4 O) 3.59 0.24 -0.01", "Zn 47 (4 O) 3.70 -0.13 0.06"]}, "initial-state_shifts_in_r²SCAN_of_the_cell's_89_O": {"mean_change_from_the_perfect_film_of_the_10_within_4_Å_eV": 0.17, "greatest_eV": {"here": 1.0, "at_the_same_sites_in_the_perfect_film": 1.06}, "number_over_+0.8_eV": {"here": 2, "at_the_same_sites_in_the_perfect_film": 5}}, "rough_addition_to_the_shifts_beside_the_defect_if_it_were_alone,_with_no_background_or_free_carriers,_as_a_point_charge_in_the_film's_calculated_static_permittivity_eV": -0.25, "mean_seconds_for_one_hole_on_16_vCPUs,_with_the_last_two_starting_from_r²SCAN's_orbitals": {"the start in PBEsol": 242, "r²SCAN": 320, "LAK": 306, "HSE06": 2504}, "run_times": ["r²SCAN ground state, with core levels and field gradients, in VASP, 2 runs (162 atoms): 385 to 612 s each on 16 vCPUs (AMD EPYC, Intel Xeon).", "single points with a core hole in r²SCAN, then LAK, then HSE06, in VASP, 4 runs (162 atoms): 2,965 to 4,174 s each on 16 vCPUs (AMD EPYC, Intel Xeon).", "LAK ground state, with core levels and field gradients, in VASP (162 atoms): 382 s on 16 vCPUs (AMD EPYC).", "HSE06 ground state, with core levels and field gradients, in VASP (162 atoms): 3,268 s on 16 vCPUs (AMD EPYC)."]}